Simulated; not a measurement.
{"formula": "CaY2F8", "space_group": "Fmm2", "property": "Bader charges", "method": {"name": "r²SCAN, with Bader's analysis of the density", "program": "our DFT code", "known_error": "In our tests on over 100 crystals, our DFT code's and VASP's mean charges of an element differed by 0.01 e in the median, and by about 0.3 e at most, in perchlorates, where our DFT code's match a calculation with all the electrons."}, "notes": ["A Bader charge is not an oxidation state: in a salt it's usually smaller, and in an alloy it also counts how the atoms share the space.", "Our own script averages the atoms' charges, and gives any maximum of the density on a bond between two like atoms of a non-metal or metalloid to those atoms.", "The remaining notes are on the crystal's structure and ground state.", "The gap of a halide in r²SCAN is typically 25 to 35% too narrow, by our tests."], "structure": {"cell": {"a": 7.135, "b": 10.721, "c": 8.369}, "sites": [["Ca", "4a", 0, 0, 0], ["Y", "8c", 0, 0.1791, 0.4068], ["F", "4a", 0, 0, 0.2593], ["F", "4a", 0, 0, 0.5527], ["F", "8c", 0, 0.2281, 0.1462], ["F", "16e", 0.1922, 0.1404, 0.8957]], "relaxed_in": "r²SCAN", "starting_structure": "a calculated one from the Alexandria database"}, "values": {"mean_charges_e": {"Ca": 1.69, "Y": 2.42, "F": -0.82}, "mean_basin_volumes_Å3": {"Ca": 12.4, "Y": 11.8, "F": 15.5}}, "ground_state": {"method": "r²SCAN", "program": "our DFT code", "energy_above_hull_meV_per_atom": 52, "magnetic_order": "none"}, "run_times": {"this_property": ["Our DFT code, r²SCAN single point with Bader charges (11 atoms, 245 k-points): 16 s on 4 vCPUs (AMD EPYC)."]}}